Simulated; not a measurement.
{"formula": "Ba5Ga2Al3Sn", "space_group": "P-6m2", "property": "plasma frequency and Fermi velocity", "method": {"name": "r²SCAN", "program": "The DFT code and BoltzTraP2 26.3.1", "known_error": "In our tests on 28 metals, its plasma frequencies missed the measured ones by 13% in the median and were mostly too high, most of all in the magnets Fe and FeSn, at 1.7 and 2.6 times the measured."}, "notes": ["BoltzTraP2 interpolated the bands from 64 irreducible k-points. The sums over the Fermi surface are at 300 K, without spin–orbit coupling. The plasma frequency is Drude's, unscreened. All electrons are taken to have one mean free path λ, which isn't calculated. Correlations that make electrons heavier are left out."], "structure": {"cell": {"a": 5.99, "c": 11.192}, "sites": [["Ba", "1a", 0, 0, 0], ["Ba", "2h", "1/3", "2/3", 0.3261], ["Ba", "2i", "2/3", "1/3", 0.2014], ["Ga", "2g", 0, 0, 0.3227], ["Al", "3k", 0.8257, 0.1743, 0.5], ["Sn", "1c", "1/3", "2/3", 0]], "relaxed_in": "r²SCAN", "starting_structure": "a calculated one from the Open Quantum Materials Database"}, "values": {"plasma_frequency_eV": 2.1, "rms_fermi_velocity_1e5_m_per_s": 5.01, "resistivity_times_mean_free_path_1e-16_ohm_m2": 58.9, "lowest_plasma_frequency_eV": 1.65, "highest_plasma_frequency_eV": 2.3, "resistivity_times_mean_free_path_along_best_axis_1e-16_ohm_m2": 50.9, "resistivity_times_mean_free_path_along_worst_axis_1e-16_ohm_m2": 85.7}, "ground_state": {"method": "r²SCAN", "program": "dft", "energy_above_hull_meV_per_atom": 0, "magnetic_order": "none"}, "notes_on_the_results": {"notes": ["The plasma frequency is 2.30 eV in the ab plane and 1.65 along c, with a root mean square of 2.10. On their own k-mesh, these sums have 0.21 states per eV and atom at the Fermi level.", "The resistivity times λ is 50.9 × 10⁻¹⁶ Ω m² in the ab plane and 85.7 along c, with a harmonic mean of 58.9."]}, "run_times": {"this_property": ["r²SCAN single point with band energies (11 atoms, 196 k-points, bands at 30 k-points): 26 s on 4 vCPUs (AMD EPYC).", "r²SCAN single point with band energies, 2 runs (11 atoms, 196 k-points): 14 s (bands at 64 k-points) and 33 s (bands at 320 k-points) on 16 vCPUs (AMD EPYC).", "BoltzTraP2, band interpolation and Boltzmann transport, 2 runs (11 atoms, 6 bands): 6 s (64 irreducible k-points) and 7 s (30 irreducible k-points) on 4 vCPUs (Intel Xeon).", "Together these used 15 vCPU-minutes."]}}